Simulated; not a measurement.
{"formula": "Li8PtO6", "space_group": "R-3", "property": "surface energy and band edges", "of": {"face": "(2 -1 -1 3)", "termination": "Li, with Li at 0.12 Å, Li at 0.25 Å and O at 0.54 Å beneath it as cut"}, "method": {"name": "r²SCAN on a slab, with HSE06 for the band edges that are marked so", "program": "dft", "known_error": "In our tests on ten faces, ionisation energies were on average 0.4 eV off in HSE06 and 0.8 in r²SCAN, and up to 1.1 and 1.7 too low (MgO), and seven faces' affinities 0.3 and 0.4 eV off on average, and up to 0.9 and 1.2; the surface energy is untested."}, "notes": ["The band edges are the crystal's own, and leave out the face's states in the gap.", "The cut breaks 18.9 Li–O (1.87 to 2.33 Å) and 3.8 Pt–O (2.06 Å) bonds per nm², for the two new faces together.", "The slab is bare and stoichiometric. A learned potential (PET-OMat) chose its cut and starting positions, from which r²SCAN relaxed it, with its middle held. A reconstruction may have been missed.", "The values leave out spin–orbit coupling.", "The remaining notes are on the crystal's structure and ground state.", "In our tests on compounds of Rh, Ir, Pd, Pt or Au with oxygen or a halogen, the gap in r²SCAN was typically 30 to 50% narrower than HSE06's, which may itself be too wide."], "values": {"surface_energy_J_per_m2": 1.1, "ionisation_energy_eV": 4.09, "electron_affinity_eV": 1.42, "ionisation_energy_hse06_eV": 4.88, "electron_affinity_hse06_eV": 0.86, "gap_at_face_eV": 0.91, "empty_surface_states_below_conduction_bottom_eV": 1.75, "tensile_surface_stress_averaged_over_directions_N_per_m": 1.4, "outer_atoms_move_out_from_slab_middle_A": {"Li": -0.04}}, "structure": {"cell": {"a": 5.391, "c": 14.95}, "sites": [["Li", "6c", 0, 0, 0.3424], ["Li", "18f", 0.0172, 0.3158, 0.2158], ["Pt", "3a", 0, 0, 0], ["O", "18f", 0.0122, 0.3168, 0.0803]], "relaxed_in": "r²SCAN", "starting_structure": "a calculated one from the Materials Project", "slab": {"atoms": 120, "thickness_A": 19.0, "surface_cell": {"a": 5.88, "b": 9.34, "gamma": 74.6}}}, "ground_state": {"method": "r²SCAN", "program": "dft", "energy_above_hull_meV_per_atom": 0, "magnetic_order": "none"}, "run_times": {"this_property": ["The learned potential PET-OMat, first guess at the structure, which DFT may not use (15 atoms): 9 s on 4 vCPUs (AMD EPYC).", "The learned potential PET-OMat, screening and relaxations of candidate slabs, 3 runs (at most 128 atoms): from 75 s (1 face) to 7.0 min (14 faces) on 16 vCPUs (Intel Xeon), summing to 10 min.", "r²SCAN relaxation in a fixed cell, 6 runs (cell with vacuum): from 9 s (45 atoms, 9 k-points, 5 steps) to 48 s (120 atoms, 12 k-points, 5 steps) on 16 vCPUs (AMD EPYC), summing to 2.4 min.", "r²SCAN single point, 5 runs: from 9 s (15 atoms, 96 k-points) to 18 s (45 atoms, 16 k-points, cell with vacuum) on 4 vCPUs (AMD EPYC), summing to 65 s.", "r²SCAN single point, 7 runs (cell with vacuum): from 7 s (45 atoms, 9 k-points) to 42 s (120 atoms, 15 k-points) on 16 vCPUs (AMD EPYC), summing to 2.1 min.", "r²SCAN single point with band energies, 3 runs (cell with vacuum): from 16 s (75 atoms, 16 k-points, bands at 14 k-points) to 67 s (120 atoms, 15 k-points, bands at 22 k-points) on 16 vCPUs, summing to 2.2 min.", "r²SCAN single point with band energies, 2 runs (15 atoms, bands at 1 k-point): 5 s (81 k-points) and 5 s (4×4×4 k-mesh) on 4 vCPUs (AMD EPYC).", "HSE06 single point with band energies (15 atoms, 81 k-points, bands at 2 k-points): 14 s on 16 vCPUs (AMD EPYC).", "HSE06 single point, 3 runs (cell with vacuum): from 23 s (45 atoms, 9 k-points) to 83 s (75 atoms, 6 k-points) on 16 vCPUs (AMD EPYC), summing to 2.2 min.", "Together these used 5.2 vCPU-hours.", "These runs were for 3 cuts of its faces together."]}}